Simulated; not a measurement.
{"formula": "SrAuZn3", "space_group": "I4mm", "property": "surface energy and work function", "of": {"face": "(1 0 1)", "terminations": ["half a plane of Sr, with Zn at 1.00 Å and Au at 1.55 Å beneath it as cut", "half a plane of Sr, with Zn at 1.02 Å and Zn at 1.52 Å beneath it as cut"]}, "method": {"name": "r²SCAN on a slab", "program": "dft", "known_error": "In our r²SCAN tests, work functions were 0.2 eV too low on average and up to 0.7 (37 faces of 16 crystals), and five elements' mean surface energies within 21% of measurement; compounds' are untested."}, "notes": ["The surface stress is rough: in our test on one face of a metal, it went from 0.8 to 1.9 N/m with the mesh and the thickness.", "The cut leaves half of one plane on each side, and a face that ends in a whole plane can have very different values.", "The cut breaks 23.5 Sr–Zn (3.35 to 3.52 Å), 11.7 Zn–Zn (2.57 to 3.06 Å), 7.8 Sr–Au (3.31 Å) and 3.9 Au–Zn (2.64 Å) bonds per nm², for the two new faces together.", "The slab's two sides differ, so its energy and stress are their means, and any pair of numbers is in the order of the terminations.", "The slab is bare and stoichiometric. A learned potential (PET-OMat) chose its cut and starting positions, from which r²SCAN relaxed it, with its middle held. A reconstruction may have been missed, and no other thickness was tried.", "The values leave out spin–orbit coupling."], "values": {"mean_surface_energy_J_per_m2": 0.94, "work_function_eV": [2.86, 2.91], "mean_tensile_surface_stress_averaged_over_directions_N_per_m": 0.0, "outer_atoms_move_out_from_slab_middle_A": [{"Sr": -0.22}, {"Sr": -0.23}]}, "structure": {"cell": {"a": 4.332, "c": 10.983}, "sites": [["Sr", "2a", 0, 0, 0], ["Au", "2a", 0, 0, 0.3855], ["Zn", "2a", 0, 0, 0.6227], ["Zn", "4b", 0, 0.5, 0.2479]], "relaxed_in": "r²SCAN", "starting_structure": "a calculated one from the Alexandria database", "slab": {"atoms": 40, "thickness_A": 16.1, "surface_cell": {"a": 4.33, "b": 11.81, "gamma": 90.0}}}, "ground_state": {"method": "r²SCAN", "program": "dft", "energy_above_hull_meV_per_atom": 33, "magnetic_order": "none"}, "notes_on_the_results": {"notes": ["Another cut of this face gives 0.91 J/m², as the mean of its two sides."]}, "run_times": {"this_property": ["The learned potential PET-OMat, first guess at the structure, which DFT may not use (5 atoms): 9 s on 4 vCPUs (Intel Xeon).", "The learned potential PET-OMat, screening and relaxations of candidate slabs, 3 runs (at most 112 atoms): from 45 s (1 face) to 3.6 min (13 faces) on 16 vCPUs, summing to 5.1 min.", "r²SCAN relaxation in a fixed cell (30 atoms, 36 k-points, cell with vacuum, 5 steps): 2.3 min on 4 vCPUs (Intel Xeon 6975P-C).", "r²SCAN relaxation in a fixed cell, 4 runs (cell with vacuum): from 17 s (15 atoms, 81 k-points, 4 steps) to 2.0 min (40 atoms, 36 k-points, 4 steps) on 16 vCPUs (Intel Xeon), summing to 4.4 min.", "r²SCAN single point, 5 runs: from 73 s (5 atoms, 2,028 k-points) to 6.0 min (30 atoms, 81 k-points, cell with vacuum) on 4 vCPUs (Intel Xeon), summing to 13 min.", "r²SCAN single point, 5 runs: from 43 s (10 atoms, 972 k-points) to 71 s (20 atoms, 169 k-points, cell with vacuum) on 16 vCPUs, summing to 4.6 min.", "Together these used 4.8 vCPU-hours.", "These runs were for 5 cuts of its faces together."]}}